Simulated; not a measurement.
{"formula": "Mg2ZnSnF8", "space_group": "Cmmm", "property": "large polarons", "method": {"name": "r²SCAN, by Fröhlich's model and Feynman's solution of it, from the band masses, the Born charges and the vibrations at Γ", "program": "dft", "known_error": "In our tests on six simple semiconductors and halides, the electrons' coupling lay within 20% of the value that follows from measurements in five (listed by Devreese, arXiv:cond-mat/0004497) and was half of it in CuCl (whose measured phonon we took from memory), and holes, edges of d or f bands and compounds of Pb, Bi or Po weren't tested."}, "notes": ["Spin–orbit coupling is left out. Where an edge is made of the levels of Sn, other than s levels, it can change that carrier's mass severalfold, and the other values change with the mass.", "Masses are in electron masses, at the polar phonons' energy from each band edge, and α is the Fröhlich coupling. The model leaves out short-range forces, which can trap a carrier whatever its α.", "Here k is in the reciprocal vectors of the cell that is given.", "The remaining notes are on the crystal's structure and ground state.", "The gap of a halide in r²SCAN is typically 25 to 35% too narrow, by our tests."], "caution": "Some of these results are doubtful; see the notes after them.", "values": {"electron_frohlich_coupling": 4.66, "electron_polaron_binding_meV": 247, "electron_polaron_mass_m_e": 2.5, "hole_frohlich_coupling": 8.59, "hole_polaron_binding_meV": null, "hole_polaron_mass_m_e": null, "mean_longitudinal_polar_phonon_meV": 50}, "structure": {"cell": {"a": 6.832, "b": 6.98, "c": 6.494}, "sites": [["Mg", "4k", 0, 0, 0.2362], ["Zn", "2b", 0.5, 0, 0], ["Sn", "2c", 0.5, 0, 0.5], ["F", "4i", 0, 0.1946, 0], ["F", "4j", 0, 0.1689, 0.5], ["F", "8o", 0.2877, 0, 0.216]], "relaxed_in": "r²SCAN", "starting_structure": "a calculated one from the Alexandria database"}, "ground_state": {"method": "r²SCAN", "program": "dft", "energy_above_hull_meV_per_atom": 103, "magnetic_order": "none"}, "notes_on_the_results": {"notes": ["ε∞ is 2.53 and ε₀ is 13.1, and 1/ε∞ − 1/ε₀, as a mean over directions, is 0.317. The longitudinal polar modes that screen most lie between 30 and 69 meV.", "Electrons, at the zone-boundary point k = (0, 0, 0.5): the conductivity mass is 0.73, and α uses ⟨√m⟩² = 0.74. Summed over the polar modes, α is 4.66, and with a mean phonon of 50 meV the length √(ħ/2mω) is 10.2 Å. The polaron is bound by 247 meV, and its mass is 2.5. Another valley at the zone-boundary point k = (0.5, 0.5, 0), 0.14 eV further from the gap, is left out.", "Holes, at the zone-boundary point k = (0.5, 0.5, 0.5): the conductivity mass is 1.7, and α uses ⟨√m⟩² = 2.5. Summed over the polar modes, α is 8.59, and with a mean phonon of 49 meV the length √(ħ/2mω) is 5.6 Å. The polaron is bound by 521 meV, and its mass is 590. With the band's anisotropy, the coupling is taken to add to the polaron's mass as α = 12.51 would in a round band. By direction and band, the masses run from about 0.77 to 31 or more, so one mass stands for them only roughly. The polaron's binding and mass count as no value, since so strongly coupled a carrier may well trap itself and hop, which a large polaron's model doesn't describe."]}, "run_times": {"this_property": ["r²SCAN DFPT Γ-point phonons, permittivity and Born charges with their ground state (12 atoms, 72 k-points, further k-points of its own for the field's response): 22 s on 16 vCPUs (Intel Xeon).", "r²SCAN single point with band energies, 5 runs (12 atoms, 72 k-points): from 8 s (bands at 5 k-points) to 31 s (bands at 91 k-points) on 4 vCPUs (Intel Xeon), summing to 83 s.", "Together these used 11 vCPU-minutes."]}}